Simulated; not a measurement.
{"formula": "HgCd4F10", "space_group": "R-3m", "property": "electric field gradients and quadrupole couplings", "method": {"name": "r²SCAN", "program": "dft", "known_error": "These runs use's own PAW data, which differ from the ground state's."}, "notes": ["The gradients are for atoms at rest. Vzz is the tensor's principal value of largest size. A coupling is the size of eQVzz/h, for the isotope's tabulated quadrupole moment Q (Stone, IAEA, INDC(NDS)-0833, 2021). A site's number counts its element's sites in the structure's order.", "Spin–orbit coupling is left out, which can move the gradients at and beside Hg. In our tests it moved some heavy elements' by next to nothing, and Bi's in Bi₂Se₃ by over half.", "We haven't compared a gradient at Hg with measurement, so the known error doesn't cover it.", "The remaining notes are on the crystal's structure and ground state.", "The gap of a halide in r²SCAN is typically 25 to 35% too narrow, by our tests.", "With spin–orbit coupling a gap in r²SCAN is usually too narrow, so it needn't be nearer the real one than the gap without."], "values": {"sites": {"Hg": {"Vzz_1e21_V_per_m2": 1.67, "asymmetry": 0.0, "Vzz_axis": "along c (towards a neighbouring F)", "isotope": "201Hg", "quadrupole_coupling_size_MHz": 15.6, "highest_NQR_line_MHz": 7.82}, "Cd1": {"Vzz_1e21_V_per_m2": -0.62, "asymmetry": 0.0}, "Cd2": {"Vzz_1e21_V_per_m2": 0.186, "asymmetry": 0.0}, "F1": {"Vzz_1e21_V_per_m2": 0.32, "asymmetry": 0.0}, "F2": {"Vzz_1e21_V_per_m2": 0.151, "asymmetry": 0.0}, "F3": {"Vzz_1e21_V_per_m2": 0.178, "asymmetry": 0.0}, "F4": {"Vzz_1e21_V_per_m2": -0.8, "asymmetry": 0.0}, "F5": {"Vzz_1e21_V_per_m2": 0.137, "asymmetry": 0.0}}}, "structure": {"cell": {"a": 3.831, "c": 47.008}, "sites": [["Hg", "3a", 0, 0, 0], ["Cd", "6c", 0, 0, 0.1995], ["Cd", "6c", 0, 0, 0.4014], ["F", "6c", 0, 0, 0.0519], ["F", "6c", 0, 0, 0.1501], ["F", "6c", 0, 0, 0.2489], ["F", "6c", 0, 0, 0.3516], ["F", "6c", 0, 0, 0.4508]], "relaxed_in": "r²SCAN", "starting_structure": "a calculated one from the Alexandria database"}, "ground_state": {"method": "r²SCAN", "program": "dft", "energy_above_hull_meV_per_atom": 2, "magnetic_order": "none"}, "run_times": {"this_property": ["r²SCAN single point with electric field gradients (15 atoms, 200 k-points): 29 s on 4 vCPUs (Intel Xeon)."]}}